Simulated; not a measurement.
{"formula": "Rb2Ni3RhF12", "space_group": "R-3m", "property": "electric field gradients and quadrupole couplings", "method": {"name": "r²SCAN+U (U = 2.4 eV on Ni)", "program": "our DFT code", "known_error": "In our tests on 74 crystals, none a known magnet or with a U, 83 quadrupole couplings lay typically 10% from the measured ones, but small ones can be far off, and in four salts with nearly degenerate d orbitals Fe's Mössbauer splittings were mostly 1.6 to 3 times too large."}, "notes": ["The gradients are for atoms at rest. Vzz is the tensor's principal value of largest size. A coupling is the size of eQVzz/h, for the isotope's tabulated quadrupole moment Q (Stone, IAEA, INDC(NDS)-0833, 2021). A site's number counts its element's sites in the structure's order.", "The gradient at Ni is less sure than the known error says. In our repeats of gradients over 0.3 × 10²¹ V/m² that passed our other checks, our DFT code's and VASP's sizes differed by over a quarter at 17 of 48 sites of Ni and 12 of 44 of Ir, against 4% of all others.", "The gradients are those of the magnetic state, whose order, uneven filling of the orbitals or slight distortion can give a site a gradient or an asymmetry that the structure's symmetry forbids. Where it makes a site's atoms differ, the largest is given. An NQR line leaves out the hyperfine field of that order, which would split it.", "The remaining notes are on the crystal's structure and ground state.", "r²SCAN+U can choose the wrong magnetic order, or give one to a crystal that really has none."], "caution": "Some of these results are doubtful; see the notes after them.", "values": {"sites": {"Rb": {"Vzz_1e21_V_per_m2": 0.42, "asymmetry": 0.0, "Vzz_axis": "along c", "isotope": "87Rb", "quadrupole_coupling_size_MHz": 1.35, "highest_NQR_line_MHz": 0.673}, "Ni": {"Vzz_1e21_V_per_m2": 2.91, "asymmetry": 0.22, "isotope": "61Ni", "quadrupole_coupling_size_MHz": 11.4, "highest_NQR_line_MHz": 5.75}, "Rh": {"Vzz_1e21_V_per_m2": -4.77, "asymmetry": 0.0}, "F1": {"Vzz_1e21_V_per_m2": 15.3, "asymmetry": 0.31}, "F2": {"Vzz_1e21_V_per_m2": 11.7, "asymmetry": 0.4}}}, "structure": {"cell": {"a": 7.167, "c": 18.069}, "sites": [["Rb", "6c", 0, 0, 0.3883], ["Ni", "9d", 0.5, 0, 0.5], ["Rh", "3a", 0, 0, 0], ["F", "18h", 0.1335, 0.8665, 0.9433], ["F", "18h", 0.1319, 0.8681, 0.1886]], "relaxed_in": "r²SCAN+U (U = 2.4 eV on Ni)", "starting_structure": "a calculated one from the Alexandria database"}, "ground_state": {"method": "r²SCAN+U", "program": "our DFT code", "energy_above_hull_meV_per_atom": 51, "magnetic_order": "ferromagnetic"}, "notes_on_the_results": {"notes": ["At Ni, Rh, F1 and F2, a coarser mesh of k-points may change the gradient by up to a quarter, or by 0.04 × 10²¹ V/m² where it is small.", "The remaining notes are on the crystal's structure and ground state.", "The electrons with a U may settle in several states, and this is the lowest that a search found in this cell.", "The ground state's Fermi level lies about 0.4 eV below a gap of about 2.1 eV, with 1 hole between them for every 18 atoms.", "The crystal comes out as a metal with its U, which suits insulators: a U favours moments, and an order of charges or orbitals that would open a gap can be missed."]}, "run_times": {"this_property": ["Our DFT code, r²SCAN+U single point with electric field gradients, 2 runs (18 atoms, spin-polarised): 59 s (7×7×7 k-mesh) and 1.8 min (9×9×9 k-mesh) on 16 vCPUs (Intel Xeon)."]}}